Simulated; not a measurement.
{"material": "Two layers of WS₂, parallel, at −1% biaxial strain", "series": ["Two layers of WS₂, parallel: the biaxial strain changes"], "method": "Plane-wave PAW DFT in VASP, with static nuclei and a dipole correction, for a free-standing stack. It's relaxed in r²SCAN+rVV10 at 380 eV and 12×12 k-points, and again in each of rev-vdW-DF2, optB86b-vdW and LDA, on that method's own lattice. The lattice is the lone layer's, with the stated strain (positive is tensile). HSE06-D3(BJ) gives single points on the r²SCAN+rVV10 structures, at 350 eV and 9×9 k-points. Levels are generalised Kohn–Sham ones, on the mesh and the lines of symmetry, or for HSE06 on its mesh and at the main method's edges and valleys. Spin–orbit coupling is left out unless it's named, and starts with spin were tried in r²SCAN+rVV10. Each layer's type of structure is assumed, and it may never have been made in that form. The whole upper layer is shifted along the cell's long diagonal, and at each shift only its mean place in the plane is held. Each stacking keeps its symmetry, which in the hollows is threefold. Barriers and stresses are read from a Fourier series through those energies and slopes. Real bilayers switch by moving their walls, so the barrier gives no coercive field. The FFT grids are set by hand, so that compared runs share them, and VASP warns wherever one is under its accurate size.", "definitions": "In the eclipsed stacking the facing anions lie over each other, and the hollow ones are a third and two thirds of the cell's long diagonal from it. A stacking's letters are its planes' sites from the bottom, with capitals for the anions and a space between layers. Two layers are parallel if the sites run the same way from the first plane of each to its second. The binding energy is against the layers alone on the same lattice, per area of one interface, and a spacing is between the facing planes of atoms. The potential's step is the electrostatic potential in the vacuum above less that below, and so is positive where the dipole points up. An electron's vacuum level is that much higher below than above. The polarisation is the dipole per area, which is ε₀ times the step. The moved electrons are those that cross the middle of a gap as the layers are put together.", "known_errors": ["Against measurements, r²SCAN+rVV10's mean absolute error, as a share of their mean, is 16% for the steps of BN's and four dichalcogenides' parallel stacks of 2 to 6 layers (chiefly Wang et al., arXiv:2108.07659, and Cao et al., arXiv:2407.20303; 14 values, mostly too low; 18% in changes between like cases, with 13 of 16 the right way; mark met); 2.8% for a BN bilayer's steps up to 1.7 GPa (arXiv:2609.30491; 5 values, mostly too high; 13% in changes between like cases, with 10 of 10 the right way; mark met); 6% for the splittings at K between the layers of WSe₂ (2 values; 36% in changes between like cases, with 1 of 1 the right way; mark met); 7% for bilayers' shear modes (10 values, mostly too low; 29% in changes between like cases, with 4 of 4 the right way; mark met); 6% for their breathing modes (7 values, mostly too low; 48% in changes between like cases, with 5 of 5 the right way; mark met); 51% for a shear wall's width in WS₂ (Weston et al., arXiv:1911.12664, who don't define it; 1 value, too high; mark missed); 0.3% for hexagonal layers' lattice constants, against their bulk crystals' (11 values, mostly too high; 2.2% in changes between like cases, with 53 of 53 the right way; mark met); 1.6% for the distances between layers' middles, against their bulk crystals' (13 values, mostly too high; 3.4% in changes between like cases, with 67 of 67 the right way; mark met). The marks are our own, and were set beforehand.", "Barriers and binding energies weren't checked against measurements. In an early sample of these bilayers, the bridge's energy differs from the RPA's by 6% (40 cases, and 30% at worst) in r²SCAN+rVV10, and by 77% (40 cases, mostly above, and 124% at worst) in HSE06-D3(BJ). Neither the RPA nor HSE06-D3(BJ) has its own spacings, on which that energy depends steeply.", "The LDA has no long-range dispersion. Its binding energies in an early sample of bilayers differ from r²SCAN+rVV10's by 34% (144 cases, mostly below, and 50% at worst).", "In an early sample, Quantum ESPRESSO differs from VASP by 7% (47 cases, mostly below, and at worst −9.9 against +1.9 mV) in the step, and 11% (56 cases, mostly below, and 18% at worst) in the bridge's energy. Each such percentage is the sum of the differences' sizes over the sum of the values'. A later case can differ by more than the sample's worst.", "A Janus layer's own step differs between the codes through Quantum ESPRESSO's potentials, which were made for PBE. In one MoSSe layer its step is 11% under VASP's with PseudoDojo's and 5% over with SG15's, while harder potentials move VASP's by under 2%.", "Band edges and gaps weren't checked against measurements. These methods' gaps, HSE06's included, are usually under a free layer's quasiparticle gap."], "layers_from_the_bottom": [{"layer": "WS₂", "structure": "trigonal prismatic (H)", "r²SCAN+rVV10": {"own_lattice_constant_A": 3.173, "strain_percent": -1.0, "size_of_its_own_step_V": 0.0}}], "symmetry": "The two hollow stackings are each other's mirror images, with the same energy and opposite dipoles. So only the first is listed, and the bridge and the eclipsed stacking have no vertical dipole.", "lattice_constant_A": {"r²SCAN+rVV10": 3.142, "rev-vdW-DF2": 3.138, "optB86b-vdW": 3.137, "LDA": 3.1}, "binding_energy_in_the_lower_hollow_meV_per_A2": {"r²SCAN+rVV10": 21.84, "LDA": 12.05}, "stackings": {"first hollow": {"sites": "AbA BcB", "spacing_A": {"r²SCAN+rVV10": 3.15, "rev-vdW-DF2": 3.064, "optB86b-vdW": 3.084, "LDA": 2.954}, "potential's_step_mV": {"r²SCAN+rVV10": -50.0, "rev-vdW-DF2": -57.5, "optB86b-vdW": -53.8, "LDA": -75.1, "HSE06-D3(BJ)": -44.8}, "upward_force_left_on_the_upper_layer_eV_per_A_per_cell": {"HSE06-D3(BJ)": -0.139}, "electrons_moved_up_1e12_per_cm2": {"r²SCAN+rVV10": [1.52]}, "rise_of_the_mean_potential_at_the_atoms_between_the_layers_mV": {"r²SCAN+rVV10": -49.1, "rev-vdW-DF2": -56.3, "rev-vdW-DF2 with spin–orbit coupling": -55.8, "optB86b-vdW": -52.4, "LDA": -73.0, "HSE06": -44.1}, "shear_mode_of_rigid_layers_per_cm": {"r²SCAN+rVV10": 16.3, "rev-vdW-DF2": 17.4, "optB86b-vdW": 16.9, "LDA": 19.4}, "breathing_mode_of_rigid_layers_per_cm": {"r²SCAN+rVV10": 28.7, "rev-vdW-DF2": 29.5, "optB86b-vdW": 28.9, "LDA": 29.0}, "gap_eV": {"r²SCAN+rVV10": 1.668, "rev-vdW-DF2": 1.477, "rev-vdW-DF2 with spin–orbit coupling": 1.335, "optB86b-vdW": 1.507, "LDA": 1.4, "HSE06": 2.138}, "valence_and_conduction_edges_against_the_vacuum_above_eV": {"r²SCAN+rVV10": [-5.632, -3.964], "rev-vdW-DF2": [-5.661, -4.184], "rev-vdW-DF2 with spin–orbit coupling": [-5.649, -4.314], "optB86b-vdW": [-5.63, -4.123], "LDA": [-5.619, -4.219], "HSE06": [-5.848, -3.709]}, "their_places": {"r²SCAN+rVV10": ["Γ, with 47% and 53% on the layers from the bottom", "0.53 of the way from Γ to K, with 59% and 41% on the layers from the bottom"], "rev-vdW-DF2 with spin–orbit coupling": ["Γ, with 47% and 53% on the layers from the bottom", "0.53 of the way from Γ to K, with 61% and 39% on the layers from the bottom"], "HSE06": ["Γ, with 47% and 53% on the layers from the bottom", "0.53 of the way from Γ to K, with 57% and 42% on the layers from the bottom"]}, "splitting_of_the_top_two_filled_levels_at_K_meV": {"r²SCAN+rVV10": 56.0, "rev-vdW-DF2": 65.0, "rev-vdW-DF2 with spin–orbit coupling": 65.0, "optB86b-vdW": 60.0, "LDA": 86.0, "HSE06": 50.0}}, "bridge": {"sites": "midway between the hollows", "energy_over_the_first_hollow_meV_per_cell": {"r²SCAN+rVV10": 13.24, "LDA": 16.85, "HSE06-D3(BJ)": 24.63}, "spacing_A": {"r²SCAN+rVV10": 3.25, "LDA": 3.098}, "upward_force_left_on_the_upper_layer_eV_per_A_per_cell": {"HSE06-D3(BJ)": -0.13}}, "eclipsed": {"sites": "AbA AbA", "energy_over_the_first_hollow_meV_per_cell": {"r²SCAN+rVV10": 63.49, "optB86b-vdW": 63.39, "LDA": 61.0, "HSE06-D3(BJ)": 119.35}, "spacing_A": {"r²SCAN+rVV10": 3.721, "rev-vdW-DF2": 3.646, "optB86b-vdW": 3.652, "LDA": 3.673}, "upward_force_left_on_the_upper_layer_eV_per_A_per_cell": {"HSE06-D3(BJ)": -0.11}}}, "sliding_between_the_hollows": {"change_in_the_step_from_the_first_to_the_second_mV": {"r²SCAN+rVV10": 100.1, "rev-vdW-DF2": 115.0, "optB86b-vdW": 107.5, "LDA": 150.2, "HSE06-D3(BJ)": 89.6}, "half_the_change_in_polarisation_pC_per_m": {"r²SCAN+rVV10": 0.443, "rev-vdW-DF2": 0.509, "optB86b-vdW": 0.476, "LDA": 0.665, "HSE06-D3(BJ)": 0.396}, "methods_agree_on_that_change's_sign": "yes", "barrier_from_the_lower_hollow_meV_per_cell": {"r²SCAN+rVV10": 13.24, "LDA": 16.85}, "barrier_from_the_lower_hollow_meV_per_A2": {"r²SCAN+rVV10": 1.548, "LDA": 2.025}, "largest_shear_stress_out_of_the_lower_hollow_MPa": {"r²SCAN+rVV10": 431.0, "optB86b-vdW": 458.0, "LDA": 581.0}}, "lone_wall_between_opposite_domains": {"model": "These are worked out from each method's sliding curve and the layer's stiffness, by the continuum Frenkel–Kontorova model of two flat sheets that share the strain, and not from a cell with a wall in it. A shear wall runs along the slip, and a tensile one across it. The width is the slip over its steepest gradient.", "layer's_C11_and_C12_N_per_m": {"r²SCAN+rVV10": [171.0, 37.5], "rev-vdW-DF2": [161.9, 33.2], "optB86b-vdW": [162.9, 33.5], "LDA": [170.7, 34.0]}, "shear_wall's_energy_eV_per_nm": {"r²SCAN+rVV10": 0.973, "rev-vdW-DF2": 1.011, "optB86b-vdW": 0.986, "LDA": 1.124}, "shear_wall's_width_nm": {"r²SCAN+rVV10": 4.7, "rev-vdW-DF2": 4.37, "optB86b-vdW": 4.5, "LDA": 4.11}, "tensile_wall's_energy_eV_per_nm": {"r²SCAN+rVV10": 1.558, "rev-vdW-DF2": 1.603, "optB86b-vdW": 1.565, "LDA": 1.776}, "tensile_wall's_width_nm": {"r²SCAN+rVV10": 7.53, "rev-vdW-DF2": 6.93, "optB86b-vdW": 7.14, "LDA": 6.49}}, "r²SCAN+rVV10_along_the_long_diagonal": {"shift_from_the_eclipsed_stacking_A": [0.0, 0.907, 1.814, 2.267, 2.721], "energy_meV_per_cell": [63.49, 39.71, 0.0, 7.54, 13.24], "spacing_A": [3.721, 3.476, 3.15, 3.206, 3.25], "potential's_step_mV": [0.0, -8.3, -50.0, -31.9, 0.0]}, "r²SCAN+rVV10_structure_in_the_first_hollow": {"cell_A": [[2.7207, -1.5708, 0.0], [2.7207, 1.5708, 0.0], [0.0, 0.0, 24.0]], "fractional_positions": {"S": "0.0000 0.0000 0.3030; 0.0000 0.0000 0.4344; 0.3333 0.3333 0.5656; 0.3333 0.3333 0.6970", "W": "0.3333 0.3333 0.3687; 0.6667 0.6667 0.6313"}}, "run_times": ["r²SCAN+rVV10 relaxation in VASP, 8 runs (3 to 6 atoms): 62 to 288 s each on 8 vCPUs (AMD EPYC, Intel Xeon).", "r²SCAN+rVV10 relaxation in VASP, 4 runs (6 atoms): 216 to 240 s each on 16 vCPUs (AMD EPYC, Intel Xeon).", "r²SCAN+rVV10 single point and bands in VASP (6 atoms): 149 s on 16 vCPUs (AMD EPYC).", "r²SCAN+rVV10 single points in VASP (6 atoms): 402 s on 8 vCPUs (Intel Xeon).", "rev-vdW-DF2 relaxation in VASP, 10 runs (3 to 6 atoms): 35 to 235 s each on 8 vCPUs (AMD EPYC, Intel Xeon).", "rev-vdW-DF2 single point and bands in VASP (6 atoms): 151 s on 8 vCPUs (Intel Xeon).", "rev-vdW-DF2 single point and bands with spin–orbit coupling in VASP (6 atoms): 282 s on 16 vCPUs (AMD EPYC).", "rev-vdW-DF2 single points in VASP (6 atoms): 218 s on 8 vCPUs (AMD EPYC).", "optB86b-vdW relaxation in VASP, 10 runs (3 to 6 atoms): 24 to 149 s each on 8 vCPUs (AMD EPYC, Intel Xeon).", "optB86b-vdW single point and bands in VASP (6 atoms): 67 s on 8 vCPUs (AMD EPYC).", "optB86b-vdW single points in VASP (6 atoms): 214 s on 8 vCPUs (AMD EPYC).", "LDA relaxation in VASP, 10 runs (3 to 6 atoms): 20 to 166 s each on 8 vCPUs (AMD EPYC, Intel Xeon).", "LDA single point and bands in VASP (6 atoms): 165 s on 8 vCPUs (AMD EPYC).", "LDA single points in VASP (6 atoms): 286 s on 8 vCPUs (AMD EPYC).", "HSE06-D3(BJ) single point in VASP, 3 runs (6 atoms): 672 to 1,297 s each on 32 vCPUs (AMD EPYC, Intel Xeon).", "r²SCAN+rVV10 single points with spin in VASP (6 atoms): 434 s on 8 vCPUs (AMD EPYC).", "r²SCAN+rVV10 single points of the layers, together and alone, in VASP (6 atoms): 219 s on 8 vCPUs (AMD EPYC)."]}